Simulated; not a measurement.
{"formula": "In2O3", "space_group": "Ia-3", "property": "point defect", "of": {"defect": "Al on In's site", "site": ["In", "8a", 0, 0, 0]}, "method": {"name": "HSE06 supercell at one k-point, with the atoms relaxed from where r²SCAN left them after a search in PBEsol, and corrected for its size, with r²SCAN's changes of energy in a larger supercell of 160 atoms", "program": "VASP 6.6.1, with our DFT code for the band gap and the permittivities, and pydefect 0.10.1 for the correction", "known_error": "This sort of defect wasn't checked systematically, but donors' levels deeper than 0.1 eV were 0.3 eV from measured ones on average, and anion vacancies' 0.5 eV; it binds localised holes less deeply than our study in r²SCAN, by up to 2 eV in the widest gaps; those tests had no larger supercell and no relaxation in the hybrid."}, "notes": ["The remaining notes are on the crystal's structure and ground state.", "The gap of an oxide of Zn, Cd, In or tetravalent Sn in r²SCAN is often half the real one."], "caution": "Some of these results are doubtful; see the notes after them.", "structure": {"cell": {"a": 10.158}, "sites": [["In", "8a", 0, 0, 0], ["In", "24d", 0.2839, 0, 0.25], ["O", "48e", 0.0954, 0.1402, 0.6321]], "relaxed_in": "r²SCAN", "starting_structure": "a measured one from the Crystallography Open Database"}, "values": {"host_band_gap_eV": 2.6, "stable_charges": [2, 0], "transition_levels": [{"charges": "+2/0", "above_valence_band_eV": 0.46, "below_conduction_band_eV": 2.14}]}, "ground_state": {"method": "r²SCAN", "program": "our DFT code", "energy_above_hull_meV_per_atom": 0, "magnetic_order": "none"}, "notes_on_the_results": {"notes": ["Charges from +2 to −2 were calculated, in a supercell of 80 atoms whose images lie 10.2 Å apart. There, at one mean-value k-point, away from Γ, VASP relaxed 41 defect structures with PBEsol, and then, with r²SCAN, the best at each charge that the defect held. A relaxation stops, often at its first step in the second functional, once it is predicted to gain under 4 meV more in the first or 8 meV in the second, and that gain is counted. One that runs out of steps may have up to 50 meV left. The size correction (after Kumagai and Oba) uses a static permittivity of 10.5. Each of two sites of In had its own search through the charges. The numbers here are for the site In1, on which the defect costs least in r²SCAN, to within 0.1 eV, in mid-gap.", "VASP then relaxed the perfect cell and three of the defect's structures in HSE06, on the same lattice. The perfect cell's atoms hardly moved. The valence-band top is the perfect cell's highest level, moved by r²SCAN's step from its k-point to the true top, and the gap of 2.6 eV is HSE06's by our DFT code.", "With r²SCAN, VASP also relaxed the states that are stable or nearly so in a larger supercell, of 160 atoms whose images lie 14.4 Å apart, and corrected them likewise. That changed their energies by −0.09 eV at +2, −0.05 eV at +1 and 0.00 eV at 0. HSE06 wasn't run in that cell, and its energies at those charges are given the same changes.", "As the Fermi level rises through the gap, the defect's charge goes from +2 to 0. (+2/0) lies 0.46 eV above the valence-band top and 2.14 eV below the conduction-band bottom. It takes more than one electron at once (negative U), and there the charge +1 lies 0.12 eV higher. No negative state was found to be stable in the gap.", "Counting from the valence-band top, the study from r²SCAN's energies, in the same gap, has (+2/+1) unsettled at 0.16 eV; (+1/0) at 0.55 eV. That study's energy at a charge of +1 isn't plain r²SCAN's, whose self-interaction tends to spread a carrier. The trapped hole's energy is taken from its orbital, as calculated in the same structure without that carrier.", "At a charge of 0, it has 6 O at 1.99 Å, where In had 6 O at 2.18 Å. At a charge of +2, it has 6 O at 1.85 to 2.05 Å, where In had 6 O at 2.18 Å, and one O atom has moved 1.2 Å off its site.", "The defect's own relaxation in HSE06 gained 0.05 eV at +2, 0.03 eV at +1 and 0.01 eV at 0. With self-interaction taken out, the study in r²SCAN traps a hole 0.55 eV from the valence-band top, at a charge of +1. Methods can differ by half an eV or more on such a carrier, even on one structure.", "The following capture's numbers are only for information, and aren't settled, since one of its two states isn't counted as stable. At a charge of +2 the defect can capture an electron from the conduction-band bottom, which frees 2.02 eV. Its luminescence isn't settled, since with the atoms held the charge of +1 didn't stay on the defect, so these numbers are only for information. The atoms then move, by 7.4 amu^½ Å in mass-weighted distance, and give 2.48 eV to phonons, which is more than that, so it gives off no light. Of that relaxation, 0.24 eV is the correction for the cell's size, mostly for the ions' polarisation beyond it. The motion and its forces are only those within the cell. By the forces that set off that motion, the phonons' mean energy is 5 meV, and so the Huang–Rhys factor is 543. The two states' parabolas cross 0.02 eV up, which is the classical barrier to capture without light. Any error in HSE06's gap passes into these energies. This capture is at the level (+2/+1), 0.58 eV above the valence-band top and 2.02 eV below the conduction-band bottom. That isn't among the levels above, since the state at a charge of +1 misses being stable by 0.12 eV where it comes nearest. In that state, with one unpaired electron and 61% of the atoms' spin on one O, it has 6 O at 1.92 to 2.00 Å, where In had 6 O at 2.18 Å.", "The levels on the other site are only for information, and are from r²SCAN's energies in the first supercell, counted from HSE06's valence-band top. On In2 it costs 0.22 eV more in mid-gap, and has (+2/0) at 0.77 eV.", "An electron that might trap itself beside it wasn't sought. This Al has no valence electron left to give once the defect's charge is 0, so at +2 the further holes are on the host's atoms, some of which may have formed a new bond. Only the nearest neighbours are listed, so longer bonds may be left out. An element's sites are numbered in the order in which the structure lists them.", "In the study in r²SCAN, the last hole at a charge of +2 is bound hardly more deeply, if at all, than one that traps itself in the perfect crystal, which gains 0.34 eV with its self-interaction avoided. So it may belong or pass to the host, and that charge may not be stable. HSE06 often makes so wide a gap too narrow, by a few tenths of an eV or, in the widest, by over 2 eV, so levels may lie further from one edge or both than is given, and one just inside the true gap may be missed."]}, "run_times": {"this_property": ["Our DFT code, r²SCAN single point (40 atoms, 3×3×3 k-mesh): 7 s on 4 vCPUs (AMD EPYC).", "Our DFT code, HSE06 single point with band energies (40 atoms, 3×3×3 k-mesh, bands at 4 k-points): 1.7 min on 32 vCPUs (AMD EPYC).", "Our DFT code, r²SCAN single point with band energies (40 atoms, 32 k-points, bands at 4 k-points): 18 s on 4 vCPUs (AMD EPYC).", "Our DFT code, r²SCAN DFPT Γ-point phonons, permittivity and Born charges with their ground state (40 atoms, 3×3×3 k-mesh, 3×3×3 k-mesh for the density and further k-points of its own for the field's response): 2.6 min on 16 vCPUs (AMD EPYC).", "pydefect, finite-size charge corrections, 57 runs: 1 to 4 s each on 4 vCPUs, summing to 2.1 min.", "Its runs, timed or not, include those on the perfect crystal, and the semilocal search for the defect's structures."]}}